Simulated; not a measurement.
{"formula": "BaVS3", "space_group": "Cc", "property": "surface energy and band edges", "of": {"face": "(0 1 0)", "termination": "S, with Ba at 0.38 Å beneath it as cut"}, "method": {"name": "r²SCAN on a slab, with HSE06 for the band edges that are marked so", "program": "dft", "known_error": "Magnets with a gap are untested, and on ten faces of other crystals ionisation energies were on average 0.8 eV too low in r²SCAN and 0.4 eV off in HSE06, and up to 1.7 and 1.1 too low."}, "notes": ["The slab was started in the crystal's magnetic order, and no other was tried at the face.", "The moments are sizes, for each element's outermost atoms, however deep those lie. Each is within a sphere whose radius is about 0.4 of its atom's shortest bond, so a change in that bond at the face changes the value by that alone.", "The cut breaks 19.9 Ba–S (3.26 to 3.58 Å) bonds per nm², for the two new faces together.", "The slab's atoms weren't shaken in DFT, so any distortion that orders the orbitals at the face may have been missed. In our tests with a U on six faces whose ions have a choice of orbitals, shaking lowered two surface energies, by 12 and 23%.", "The slab is bare and stoichiometric. A learned potential (PET-OMat) chose its cut and starting positions, from which r²SCAN relaxed it, with its middle held. A reconstruction may have been missed.", "The remaining notes are on the crystal's structure and ground state.", "r²SCAN can choose the wrong magnetic order, or give one to a crystal that really has none."], "caution": "The crystal's structure or ground state is in some doubt; see the notes after the results.", "values": {"surface_energy_J_per_m2": 0.36, "ionisation_energy_eV": 3.97, "electron_affinity_eV": 3.24, "ionisation_energy_hse06_eV": 4.96, "electron_affinity_hse06_eV": 2.86, "gap_at_face_eV": 0.73, "tensile_surface_stress_averaged_over_directions_N_per_m": 0.3, "outer_atoms_move_out_from_slab_middle_A": {"S": 0.06}, "moment_within_spheres_of_topmost_atoms_μB": {"V": 0.89}, "their_moment_within_spheres_in_the_crystal_μB": {"V": 0.9}}, "structure": {"cell": {"a": 6.882, "b": 11.819, "c": 5.922, "beta": 99.84}, "sites": [["Ba", "4a", 0, 0.1703, 0], ["V", "4a", 0.0161, 0.457, 0.6855], ["S", "4a", 0.017, 0.2975, 0.5146], ["S", "4a", 0.2461, 0.4381, 0.0302], ["S", "4a", 0.2834, 0.0593, 0.4337]], "relaxed_in": "r²SCAN", "starting_structure": "a calculated one from the Materials Project", "slab": {"atoms": 60, "thickness_A": 17.7, "surface_cell": {"a": 8.28, "b": 9.82, "gamma": 81.3}}}, "ground_state": {"method": "r²SCAN", "program": "dft", "energy_above_hull_meV_per_atom": 6, "magnetic_order": "ferromagnetic"}, "notes_on_the_results": {"notes": ["The remaining notes are on the crystal's structure and ground state.", "The crystal's relaxation began in space group C222_1 with 10 atoms in the primitive cell, and didn't keep that symmetry.", "Without a U, the gap in r²SCAN of a compound with moments on an open d shell can be several times too narrow."]}, "run_times": {"this_property": ["The learned potential PET-OMat, first guess at the structure, which DFT may not use (20 atoms): 7 s on 4 vCPUs (AMD EPYC).", "The learned potential PET-OMat, screening and relaxations of candidate slabs, 5 runs (at most 96 atoms): from 53 s (1 face) to 3.6 min (13 faces) on 16 vCPUs (AMD EPYC), summing to 8.8 min.", "r²SCAN single point, 17 runs (spin-polarised): from 26 s (40 atoms, 4 k-points, cell with vacuum) to 9.4 min (60 atoms, 48 k-points, cell with vacuum) on 16 vCPUs, summing to 52 min.", "r²SCAN single point (100 atoms, 30 k-points, spin-polarised, cell with vacuum): 9.4 min on 32 vCPUs (Intel Xeon).", "r²SCAN relaxation in a fixed cell, 2 runs (9 k-points, spin-polarised, cell with vacuum): 78 s (40 atoms, 5 steps) and 98 s (60 atoms, 4 steps) on 16 vCPUs (Intel Xeon).", "r²SCAN single point with band energies, 2 runs (spin-polarised): 16 s (10 atoms, 100 k-points, bands at 1 k-point) and 4.5 min (60 atoms, 12 k-points, bands at 17 k-points, cell with vacuum) on 16 vCPUs (Intel Xeon).", "r²SCAN single point with band energies (10 atoms, 36 k-points, bands at 1 k-point, spin-polarised): 21 s on 4 vCPUs (Intel Xeon).", "HSE06 single point with band energies (10 atoms, 36 k-points, bands at 4 k-points, spin-polarised): 51 s on 16 vCPUs (Intel Xeon).", "HSE06 single point (40 atoms, 4 k-points, spin-polarised, cell with vacuum): 2.9 min on 16 vCPUs (Intel Xeon).", "Together these used 24 vCPU-hours.", "These runs were for 5 cuts of its faces together."]}}